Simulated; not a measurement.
{"formula": "Cu2Au2Zn7", "space_group": "C2/m", "property": "relaxed structure and formation energy", "method": {"name": "r²SCAN", "program": "dft", "known_error": "On alloys and other crystals with few anions or none in our tests, it missed measured formation enthalpies by 0.05 eV per atom and volumes by 1.5% on average. Its competing phases and elements may have used any of our builds. Put on one zero, their energies agreed within 0.13 meV per atom in nine of ten, but about one magnetic run in fifty ended in another state."}, "notes": ["A learned potential took the relaxation's first steps, and DFT finished it. No distortion of lower symmetry was looked for, except any that an order of spins or orbitals brings, so the crystal may be unstable against one.", "The values with spin–orbit coupling rest on a further run, with no atom moved. All the others leave it out.", "The hull is built from a list of measured and predicted phases of these elements, in the same method. Most of those were relaxed by a learned potential and then loosely by DFT, which in a few left the potential's cell as it was.", "In our tests the cohesive energies of 22 transition metals missed by 0.4 eV per atom on average, and a compound carries its elements' errors in proportion.", "The states at the Fermi level are averaged over about 0.1 eV.", "A label such as Zn1 counts that element's sites, in the structure's order.", "The formation energy is relative to fcc Cu, fcc Au and hcp Zn.", "Our list of phases has no other structure of this formula, so none was compared."], "structure": {"cell": {"a": 6.564, "b": 7.445, "c": 6.651, "beta": 101.97}, "sites": [["Cu", "4i", 0.3822, 0, 0.6344], ["Au", "4g", 0, 0.3068, 0], ["Zn", "2c", 0, 0, 0.5], ["Zn", "4i", 0.1472, 0, 0.8963], ["Zn", "8j", 0.2099, 0.309, 0.6818]], "relaxed_in": "r²SCAN", "before_relaxation": {"source": "a calculated one from the Alexandria database", "space_group": "C2/m", "cell": {"a": 6.65, "b": 7.52, "c": 6.79, "beta": 101.78}, "sites": [["Cu", "4i", 0.3832, 0, 0.6342], ["Au", "4g", 0, 0.3075, 0], ["Zn", "2c", 0, 0, 0.5], ["Zn", "4i", 0.146, 0, 0.8942], ["Zn", "8j", 0.2136, 0.3103, 0.6837]]}}, "values": {"formation_energy_eV_per_atom": -0.151, "energy_above_hull_meV_per_atom": 13, "cohesive_energy_eV_per_atom": 2.42, "band_gap_eV": 0.0, "states_at_fermi_level_per_eV_per_atom": 0.2, "unenhanced_sommerfeld_coefficient_mJ_per_K2_per_mol_of_atoms": 0.47, "density_g_per_cm3": 10.22, "volume_Å3_per_atom": 14.45, "magnetic_order": "none", "formation_energy_with_spin_orbit_eV_per_atom": -0.159, "band_gap_with_spin_orbit_eV": 0.0, "states_at_fermi_level_with_spin_orbit_per_eV_per_atom": 0.2, "dimensions_of_bonding": 3, "is_polar": false, "nearest_neighbours_Å": {"Cu–Zn": 2.48, "Au–Zn": 2.63}, "neighbours": {"Cu": "8 Zn at 2.48 to 2.61 Å, 1 Cu at 2.60 Å and 2 Au at 2.79 Å", "Au": "8 Zn at 2.63 to 2.75 Å, 2 Cu at 2.79 Å and 1 Au at 2.88 Å", "Zn1": "2 Cu at 2.48 Å and 10 Zn (2 at 2.61, 4 at 2.82 and 4 at 2.84 Å) [distorted icosahedron]", "Zn2": "1 Cu at 2.55 Å, 8 Zn at 2.60 to 3.26 Å and 4 Au (2 at 2.63 and 2 at 2.69 Å)", "Zn3": "3 Cu (1 at 2.51, 1 at 2.54 and 1 at 2.61 Å), 2 Au at 2.68 and 2.75 Å and 8 Zn at 2.72 to 3.27 Å"}, "lowest_mixture_of_other_formulas": [{"formula": "Cu5Zn8", "space_group": "I-43m", "share_of_atoms": 0.473, "formation_energy_eV_per_atom": -0.126, "structure_is_from": "the Materials Project"}, {"formula": "Au2Zn3", "space_group": "Cmcm", "share_of_atoms": 0.333, "formation_energy_eV_per_atom": -0.211, "structure_is_from": "Alexandria"}, {"formula": "AuZn3", "space_group": "Pm-3n", "share_of_atoms": 0.194, "formation_energy_eV_per_atom": -0.18, "structure_is_from": "the Materials Project"}], "energy_above_that_mixture_meV_per_atom": 13}, "notes_on_the_results": {"notes": ["The relaxed crystal is itself among the listed phases, one from Alexandria.", "No lower state came from starting with parallel spins."]}, "run_times": {"relaxation_and_ground_state": ["The learned potential PET-MAD, first guess at the structure, which DFT may not use (11 atoms): 9 s on 4 vCPUs (Intel Xeon).", "r²SCAN single point, 2 runs (11 atoms): 16 s (63 k-points, spin-polarised) and 17 s (245 k-points, light settings) on 4 vCPUs (AMD EPYC).", "r²SCAN single point, 3 runs (11 atoms): from 10 s (245 k-points, spin-polarised, light settings) to 12 s (600 k-points) on 16 vCPUs (AMD EPYC), summing to 33 s.", "r²SCAN relaxation, 2 runs (11 atoms, 5 steps): 13 s (256 k-points) and 21 s (600 k-points) on 16 vCPUs (AMD EPYC).", "r²SCAN single point with band energies (11 atoms, 288 k-points, bands at 399 k-points): 19 s on 16 vCPUs (AMD EPYC).", "r²SCAN single point with density of states (11 atoms, 147 k-points, 1,176-point k-mesh for the density of states): 13 s on 16 vCPUs (AMD EPYC).", "r²SCAN+SOC single point with density of states (11 atoms, 147 k-points, 1,176-point k-mesh for the density of states): 52 s on 16 vCPUs (AMD EPYC).", "Together these used 43 vCPU-minutes."]}}